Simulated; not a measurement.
{"what": "The passage of one H₂ molecule from the gas through monolayer h-BN with a triangular 16-atom hole (ten B and six N) whose 12 rim atoms are replaced by O.", "series": ["Gases through monolayer h-BN with a triangular 16-atom hole (ten B and six N) whose 12 rim atoms are replaced by O (the gas changes)", "H₂ through openings in monolayer h-BN (the opening changes)"], "method": "Plane-wave PAW DFT in VASP 6.6.1, with Gaussian smearing of 0.01 eV, and a correction of the energy for the cell's dipole. Structures, and every value that names no other method, are from r²SCAN+rVV10 on Γ alone, at its own lattice constant. Structures, paths and vibrations are on quicker settings (450 eV, coarser grids and softer datasets), and the values under energies are single points at 500 eV. At each minimum and top the next lower total moment was tried too. So was the next higher, if the free guest and the empty sheet have that much, if moments were opposed, or if the gap for turning a spin was under 1.2 eV. Where a low-lying state had two or more unpaired electrons on separate atoms, one start with those opposed was tried as well. The values of HSE06+D3(BJ), rev-vdW-DF2, RPBE+D3(0) are single points at those structures, from r²SCAN+rVV10's lowest spin state and any of another total within 0.4 eV, and not their own minima or saddles. D3 is added by the library dftd3, with no three-body term. The periodic cell is neutral, with one guest, and the sheet free-standing, with no substrate or field. Spin is collinear, with no spin–orbit coupling. Energies are static, with no zero-point or thermal terms, except where they say so.", "search": "The learned potential PET-MAD-S 1.6 proposed the structures. It relaxed the gas from 36 random places and turns within the sheet, each at a fixed height and within 4.0 Å of the defect's middle, and from ten above it. From 2 of the lowest of those in which the gas and the sheet stayed whole, it pulled the gas out to both sides, which gave 2 whole ways through. r²SCAN+rVV10 followed the lowest from end to end, by our own optimiser: each image was relaxed across the path, with a spring to its proposed place, and the saddles of any highest humps were then converged with no spring. A saddle's order was tested only in the gas's own vibrations. For its well, r²SCAN+rVV10 also relaxed the gas from just over that middle, in two turns. Minima were relaxed in r²SCAN+rVV10 with every atom free and the cell fixed. No way was tried on which the gas comes out in pieces or changes atoms with the sheet, and reactions weren't searched for, so a lower route or minimum may exist.", "lab_check": "This kind missed four of its five marks against measurements, in r²SCAN+rVV10, one of them only for want of two rates. The barriers out of bilayer silica's cage for Ar, Kr and Xe are 1% under, 11% over and 22% over those that we infer from release temperatures on Ru (Zhong et al., Adv. Funct. Mater. 29, 1806583), so their rise from Ar to Xe is 57% too steep. Ten wells on graphene are 19% deeper in all than values scaled from graphite's, and neon's twice as deep. Three wells' heights are within 4%. Of twelve measured limits on rates through perfect sheets, ten are met, and for two we have no rate. We found no measured barrier for a known vacancy, boundary or hole, so those are unchecked.", "known_errors": "The search can miss a lower path or minimum. Eight random cases were searched again, harder and from another seed: seven gave the same within 2 meV, and one a top 16% higher. In cells 1.8 times as large, three cases on graphene and h-BN had tops and wells within 7%. The other functionals are at the main one's lattice constant, so part of their spread is strain. In graphene and h-BN, RPBE gains about 0.8 eV for each Å by which the sheet's bonds lengthen in all, which can be most of a low barrier, and rev-vdW-DF2 a third of that. On the chalcogenides that turns the relaxations' noise into up to 0.01 eV, or all of helium's well. ", "definitions": "Energies count from the free, relaxed gas and the empty sheet, unless they say otherwise. The path runs from above the sheet to below it. A height is that of the gas's centre of mass over the sheet's middle plane, as that lies about the opening. A well is a minimum in which the gas is whole, and none of its atoms lies within 1.2 times their covalent radii's sum of one of the sheet's. A minimum that fails that test counts as bonded, but for a noble gas's. The energy that is simply called the well's is that of the lowest before the path's first hump, or where the faces are alike or, as here, a flat sheet buckles by under 0.3 Å, of any deeper one after its last, whose mirror image would come first. One within the opening is any between the first and last humps, and can lie outside the sheet. The contacts are the shortest, and the tightest for the atoms' covalent radii, and needn't be whole shells. An element's widening is the mean move, away from the gas and within the sheet's plane, of its atom that is nearest to the gas and any up to 0.3 Å further. A tilt is the angle of the molecule's axis from the upward normal.", "empty_sheet": {"cell": "B54O12N46", "lattice_constant_A": 2.498, "faces_are_alike": false, "widest_straight_channel_radius_to_the_nuclei_A": 3.88, "buckling_A": 0.17, "cell_moment_muB": 0, "gap_between_the_cells_levels_at_Γ_eV": {"r²SCAN+rVV10": 5.56, "HSE06+D3(BJ)": 6.05}, "about": "This is the lowest form that was found from starts near the plain cut. One whose atoms have hopped to other sites could be lower.", "largest_move_as_the_opening_relaxed_A": 0.14}, "free_gas": {"bonds_A": ["H–H 0.742"], "moment_muB": 0}, "outcome": "There is no barrier to give, as no path gave a reliable top. On the quicker settings the roughly relaxed images of one rise to about +0.00 eV from the free gas, though they may have skipped a higher point, or lie over a lower way.", "energies": {"well_over_the_free_gas_eV": {"r²SCAN+rVV10": -0.047, "rev-vdW-DF2": -0.053, "RPBE+D3(0)": -0.069}}, "well": {"height_A": 2.15, "from_the_axis_A": 3.25, "tilt_degrees": 41, "own_bonds_A": ["H–H 0.744"], "closest_contacts_A": ["H to O 2.79", "H to O 2.79", "H to B 3.25", "H to B 3.27"], "bader_charge_e": 0.0, "largest_move_of_a_sheet_atom_A": 0.04, "cell_moment_muB": 0, "gap_between_the_cells_levels_at_Γ_eV": {"r²SCAN+rVV10": 5.57, "HSE06+D3(BJ)": 6.05}}, "structures": {"about": "Cartesian positions in Å, from r²SCAN+rVV10, of the guest and then of 30 of the sheet's atoms about its way.", "cell": [[19.986, 0.0, 0.0], [-9.993, 17.309, 0.0], [0.0, 0.0, 14.0]], "empty": ["B -2.45 4.35 -0.03", "O -1.22 3.69 -0.04", "B 2.54 -4.30 -0.05", "O 2.58 -2.90 -0.06", "O 3.81 -0.78 -0.06", "B 0.00 4.35 -0.02", "O 1.22 3.69 -0.04", "N 0.00 5.79 0.02", "B 5.02 -4.33 0.02", "B 3.76 -2.17 -0.04", "N 5.01 -2.89 0.01", "B 4.99 -0.05 -0.04", "N 6.25 -0.75 0.00", "O 5.03 1.33 -0.06", "B 2.45 4.35 -0.03", "O 3.66 3.69 -0.05", "B 1.24 6.51 0.03", "N 2.48 5.79 0.00", "B 6.26 -2.18 0.02", "B 7.49 -0.01 0.00", "B 6.19 2.09 -0.05", "N 7.48 1.43 -0.03", "B 4.91 4.31 -0.05", "N 6.16 3.56 -0.05", "N 4.98 5.76 -0.03", "O -3.81 -0.78 -0.04", "B -3.76 -2.17 -0.02", "O -2.58 -2.90 -0.04", "O -3.66 3.69 -0.05", "O 1.36 -5.02 -0.07"], "well": ["H 2.66 1.42 2.38", "H 3.03 1.73 1.82", "B -2.45 4.35 -0.04", "O -1.22 3.69 -0.06", "B 2.54 -4.30 -0.05", "O 2.58 -2.90 -0.08", "O 3.81 -0.78 -0.08", "B 0.00 4.35 -0.03", "O 1.22 3.69 -0.06", "N 0.00 5.79 0.03", "B 5.02 -4.33 0.04", "B 3.76 -2.17 -0.05", "N 5.01 -2.89 0.02", "B 4.99 -0.05 -0.06", "N 6.25 -0.75 0.00", "O 5.03 1.33 -0.08", "B 2.45 4.35 -0.04", "O 3.66 3.69 -0.07", "B 1.24 6.51 0.04", "N 2.48 5.79 0.01", "B 6.26 -2.18 0.04", "B 7.49 -0.01 0.00", "B 6.19 2.09 -0.07", "N 7.48 1.43 -0.04", "B 4.91 4.31 -0.06", "N 6.16 3.56 -0.07", "N 4.98 5.76 -0.03", "O -3.81 -0.78 -0.06", "B -3.76 -2.17 -0.04", "O -2.58 -2.90 -0.06", "O -3.66 3.69 -0.07", "O 1.36 -5.02 -0.08"]}, "run_times": ["r²SCAN+rVV10 relaxations of the perfect sheet's unit in VASP, at eight lattice constants (2 atoms): 412 s on 8 vCPUs (AMD EPYC).", "starting structures, relaxed by the learned potential PET-MAD-S 1.6, 2 runs (112 atoms): 98 to 314 s each on 4 vCPUs (AMD EPYC).", "r²SCAN+rVV10 relaxation in VASP, with any trials of other spin states, 7 runs (112 to 114 atoms): 2,691 to 11,978 s each on 16 vCPUs (AMD EPYC, Intel Xeon).", "r²SCAN+rVV10 relaxation in VASP, with any trials of other spin states (2 atoms): 126 s on 8 vCPUs (AMD EPYC).", "a search for resting places and paths, by the learned potential PET-MAD-S 1.6 (114 atoms): 325 s on 8 vCPUs (Intel Xeon).", "r²SCAN+rVV10 relaxation of one image across its path, in VASP, 56 runs (114 atoms): 297 to 1,082 s each on 16 vCPUs (AMD EPYC, Intel Xeon).", "r²SCAN+rVV10 search for a saddle in VASP, which didn't settle, 3 runs (114 atoms): 3,822 to 5,927 s each on 16 vCPUs (AMD EPYC).", "r²SCAN+rVV10 search for a saddle in VASP, with the guest's vibrations and any trials of other spin states there, 2 runs (114 atoms): 5,580 to 7,030 s each on 16 vCPUs (AMD EPYC, Intel Xeon).", "single points in VASP, with any trials of other spin states, by r²SCAN+rVV10, rev-vdW-DF2, RPBE+D3(0), 2 runs (112 to 114 atoms): 1,114 to 1,617 s each on 16 vCPUs (AMD EPYC).", "single points in VASP, with any trials of other spin states, by r²SCAN+rVV10, HSE06+D3(BJ), 2 runs (112 to 114 atoms): 1,352 to 1,736 s each on 32 vCPUs (Intel Xeon).", "the guest's vibrations by finite differences, in r²SCAN+rVV10, in VASP (2 atoms): 444 s on 8 vCPUs (Intel Xeon).", "single points in VASP, with any trials of other spin states, by r²SCAN+rVV10, rev-vdW-DF2, RPBE+D3(0) (2 atoms): 258 s on 8 vCPUs (AMD EPYC).", "single points in VASP, with any trials of other spin states, by r²SCAN+rVV10, HSE06+D3(BJ) (2 atoms): 184 s on 8 vCPUs (AMD EPYC).", "single points in VASP, with any trials of other spin states, by r²SCAN+rVV10 (2 atoms): 59 s on 8 vCPUs (Intel Xeon)."]}